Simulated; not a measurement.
{"step": "PtF6* + SiH3* → PtF5* + SiH3F*", "face": "PtSi(011)", "about": "Part of a network of reactions for the thermal atomic layer deposition of PtSi on itself. The slab was cut from the crystal at rev-vdW-DF2's lattice (a = 5.657, b = 3.626, c = 5.967 Å), and is 8.2 Å thick, with its lowest 50% of atoms held and Si outermost. In rev-vdW-DF2 it had the lowest surface energy of 37 endings of 9 low-index faces that aren't polar, each in its smallest cell, at chemical potentials midway between those of the film's equilibria with its two neighbouring solids. In rev-vdW-DF2's tests of this slab with Cl, CO and an adatom, a finer k-mesh than the energies' moved an energy of adsorption by up to 0.02 eV (1.4%), and more held layers by 0.11 eV (9.7%), where the percentages are of those energies' mean size.", "method": "Plane-wave PAW DFT in our DFT code. rev-vdW-DF2 made the structures and vibrations, from starts that learned potentials proposed, and r²SCAN+rVV10, optB88-vdW and RPBE are single points on those structures. optB88-vdW is close kin to rev-vdW-DF2, so their agreement shows little, and RPBE has no dispersion, so it binds large fragments too weakly. A star marks what is adsorbed. Each fragment is alone in its cell on a clean face, where a film that grows is crowded and rough. Energies are electronic, with no zero-point energy unless they say so. The slab is Pt48Si48, with its lowest 48 atoms held, in a cell of 1.58 nm² by 25 Å, with a dipole correction. Its k-mesh is 2×2 shifted for structures and 2×2 shifted for energies, which are extrapolated from a Gaussian smearing of 0.2 eV. Each energy had a search for lower electronic states. rev-vdW-DF2's also tested for a magnet, and the other methods have spin only where it found one. Wavenumbers are with the slab held still, so by the reduced mass the stretch of a bond to one of its atoms is too low, by up to about half where that atom is much the lighter. Reactants and products are each at their lowest found, and apart, from runs that aren't among those timed here. For a metal complex that any cycle doses, a whole silane, H2, O2, O3 and N2O, that is only among the forms in which it lands from the gas. Atoms count as bonded within 1.22 times the sum of their covalent radii plus 0.1 Å, and hollows of different stacking aren't told apart.", "search": "The learned potential PET-MAD began 18 scans and 40 guesses with the bonds half made, and refined the lowest, which it also tried at 24 other places. Another learned potential climbed from 32 copies of the lowest tops. DFT tried 2 of the lowest paths, and a lower one may exist. Moves between sites and conformers are taken to be faster than the step. One calculator jumped between all these structures, which is the likely cause of any warning on its trajectory's energy.", "known_errors": ["Against 15 barriers of small molecules on Ru, Rh, Ir and NiAl, derived from measurements (three are those of functionals that match molecular beams, one of them RPBE), the mean absolute error was 0.41 eV (46% of the mean size) in rev-vdW-DF2, 0.50 (55%) in r²SCAN+rVV10, 0.35 (39%) in optB88-vdW and 0.16 (18%) in RPBE. On average rev-vdW-DF2 put the 7 from the gas 0.56 eV (77%) too low, the 5 splittings on the surface 0.29 eV (31%) too low and the 3 recombinations 0.28 eV (22%) too high. In rev-vdW-DF2, 29 differences between them of over 0.2 eV (0.87 on average) were 58% off, and 86% had the right sign. So rev-vdW-DF2 missed our pass mark (0.2 eV and 25%, with differences under 50% off and 85% right in sign). RPBE met it. Trends between faces are barely tested. No measured case had a halogen, a precursor or a large ligand, or was on Mo or a silicide.", "In all 26 whole reactions that were checked against tabulated enthalpies (of metal halides, carbonyls and RuO₄), all four methods put the way from the gaseous precursor to the film too far uphill, by a mean 1.6 to 1.9 eV a molecule (47% to 57% of the mean size). Their spread doesn't show this error, and how it's shared among the steps is unknown.", "A random 162 steps were searched again on PET-MAD alone, about three times as hard and from another seed. In rev-vdW-DF2 its top was over 0.1 eV lower (about 14% of a typical barrier) in 24, and that much higher in 11. Only 10 of the lower ones were converged saddles that lead to the products, and those were at most 0.5 eV lower.", "As a test of the program alone, VASP made r²SCAN+rVV10 single points on the same structures for 1099 steps of smaller fragments without spin. Its barriers differed from our DFT code's by a mean 0.004 eV (0.6% of their mean size), and by at most 0.03."], "outcome": "On the lowest proposed path DFT found no saddle, and its start relaxed straight to the products. The top is no stationary point: DFT relaxed it with its reacting coordinates held where PET-MAD's path was highest, and with springs on any other bond within the adsorbate that was about to part.", "reaction_energy_eV": {"rev-vdW-DF2": -1.15, "r²SCAN+rVV10": -0.98, "optB88-vdW": -1.17, "RPBE": -0.93, "range": "0.24 eV, 23% of their mean size (0.19 eV without RPBE)", "signs": "agree"}, "in_rev-vdW-DF2": {"apart": {"PtF6*": "F to 1 Si (×2)", "SiH3*": "Si to 1 Si", "PtF5*": "Pt to 1 Pt; F to 1 Si (×2)", "SiH3F*": "no bond to the slab"}, "along_the_path": {"top": {"eV_against_the_top_on_the_structures_mesh": 0.0, "parting_Pt1–F4_Å": 1.93, "forming_F4–Si8_Å": 3.14, "bonded": "F to 1 Si (×2); Si to 1 Pt and 1 Si; H to 1 Si"}, "after": {"eV_against_the_top_on_the_structures_mesh": -10.2, "parting_Pt1–F4_Å": 3.7, "forming_F4–Si8_Å": 1.61, "bonded": "Pt to 3 Pt and 2 Si; F to 1 Si (×4); Si to 1 Pt; H to 1 Si"}}, "at_the_top": {"bonds_to_the_slab_Å": {"F3–Si(s)": [1.69], "F7–Si(s)": [1.67], "Si8–Pt(s)": [2.39], "Si8–Si(s)": [2.67], "H9–Si(s)": [1.63]}, "own_bonds_Å": {"Pt1–F2": 1.92, "Pt1–F3": 2.25, "Pt1–F4": 1.93, "Pt1–F5": 1.91, "Pt1–F6": 2.0, "Pt1–F7": 2.23, "Si8–H9": 1.77, "Si8–H10": 1.49, "Si8–H11": 1.49}, "bader_charge_e": -1.94, "bader_charges_e": {"Pt1": 1.72, "F2": -0.54, "F3": -0.81, "F4": -0.52, "F5": -0.48, "F6": -0.62, "F7": -0.81, "Si8": 1.99}, "work_function_eV": {"clean": 5.07, "with_it": 6.12}, "d_band_centre_of_the_bonded_atoms_when_clean_eV": -3.52, "moment_of_the_cell_μB": 0.24, "largest_move_of_a_slab_atom_Å": 0.21, "wavenumbers_cm-1": "100i 35 45 62 66 99 107 112 150 158 166 180 192 219 231 238 251 297 374 444 471 491 509 517 548 568 602 702 874 1083 1490 2140 2182", "structure_Å": "Pt1 0.00 0.00 2.52; F2 1.35 -0.12 3.88; F3 0.58 -1.98 1.62; F4 -0.51 1.79 3.01; F5 -1.27 -1.07 3.47; F6 -1.36 0.13 1.06; F7 1.51 1.23 1.43; Si8 -0.27 4.55 1.54; H9 -0.22 6.32 1.49; H10 1.10 4.47 2.11; H11 -1.32 4.63 2.59; Si(s) 0.60 -2.28 -0.05; Si(s) 1.81 1.07 -0.20; Pt(s) -0.78 4.29 -0.78; Si(s) -0.55 6.65 -0.07"}}, "notes": ["PtF6* is taken as it lands from the gas, with no full bond from its Pt to the slab. A form with one may be much lower, and may be the one in which it lands on another face.", "SiH3F* is taken as it lands from the gas, with no full bond from its Si to the slab. A form with one may be much lower, and may be the one in which it lands on another face.", "Another path has a saddle in rev-vdW-DF2, at +0.34 eV from this top.", "Past the top further bonds part, to give PtF* + SiH2F* + 4 F* + H*, so the path doesn't end at the equation's products, and any backward rate follows only from detailed balance."], "run_times": ["a search for a fragment's poses with the learned potential PET-MAD (103 atoms): 960 s on 16 vCPUs (AMD EPYC).", "a search for a step's saddles with the learned potential PET-MAD (107 atoms): 2,036 s on 16 vCPUs (Intel Xeon).", "rev-vdW-DF2 search for a saddle and its ends in our DFT code, with the learned potential PET-MAD choosing the steps (107 atoms): 6,760 s on 16 vCPUs (AMD EPYC).", "rev-vdW-DF2 relaxation of a slab in our DFT code (96 atoms): 43 s on 16 vCPUs (AMD EPYC).", "rev-vdW-DF2 single point on a slab in our DFT code, with a search for lower electronic states, 3 runs (96 to 107 atoms): 25 to 756 s each on 16 vCPUs (AMD EPYC, Intel Xeon).", "r²SCAN+rVV10 single point on a slab in our DFT code, with a search for lower electronic states, 2 runs (96 to 107 atoms): 137 to 330 s each on 16 vCPUs (AMD EPYC).", "optB88-vdW single point on a slab in our DFT code, with a search for lower electronic states, 2 runs (96 to 107 atoms): 42 to 291 s each on 16 vCPUs (AMD EPYC).", "RPBE single point on a slab in our DFT code, with a search for lower electronic states, 2 runs (96 to 107 atoms): 25 to 310 s each on 16 vCPUs (AMD EPYC).", "searches for saddles and their ends with a learned potential, and not DFT (107 atoms): 34 s on one shared H100.", "rev-vdW-DF2 force constants of an adsorbate by finite differences in our DFT code, 2 runs (107 atoms): 1,155 to 2,138 s each on 16 vCPUs (AMD EPYC, Intel Xeon)."]}